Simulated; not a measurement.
{"formula": "Hg2Ge2As3P", "space_group": "C2", "property": "lattice thermal conductivity", "of": {"temperature_K": 300}, "method": {"name": "the phonons' Boltzmann equation with three-phonon, four-phonon and isotope scattering but none by electrons, and wave-like tunnelling between branches, on forces from r²SCAN+rVV10", "program": "The DFT code, phono3py 4.13 and FourPhonon 1.3, with our own scripts for the force constants", "known_error": "In our test of r²SCAN near 300 K on 44 crystals that are bonded in three dimensions, it lay typically 13% above single crystals' measured values and 50% above polycrystals', and one in ten was off by a factor of 2. None of those was a metal or a magnet, or held hydrogen."}, "notes": ["As and P are ordered here on sites with like surroundings, over which a real sample may mix them at random. The conductivity is the ordered model's. Scattering by disorder is left out, so the disordered alloy's may be several times lower, above all where it mixes unlike masses.", "The conductivity is a mean over directions, for the perfect lattice as it is at 0 K, whether or not that survives to this temperature.", "The force constants were fitted to the forces in 178 randomly displaced supercells, without the long-range forces of Born charges, which need a gap.", "The strongest bonds set the cubic forces' share, which says little of a loosely held atom.", "The carriers' medians are weighted by the heat that each mode carries, and that of the free path needn't be the product of the other two. These medians follow whichever modes still carry the heat, so more scattering can raise them.", "Branches are counted from the lowest at each wavevector.", "The phonons' mesh has 1,210 wavevectors, and a listed mode's share of the heat is that of all its equivalent wavevectors together. The modes nearest Γ also stand for the longer waves that the mesh misses, so their shares, and those of the lowest frequencies, depend on the mesh. The four-phonon rates are sampled at random, so the lifetime and share of a mode that is scattered mostly that way can be far off.", "Tunnelling between branches is in the conductivity, and is left out of the shares of the heat and of the medians.", "The grains' walls are taken to scatter every phonon. The values by axis within one grain have the bulk crystal's tunnelling.", "An element's sites are numbered in the order in which the structure lists them.", "The heat capacity and the diffusivity too are the vibrations' alone.", "The supercells' electrons are smeared by 0.2 eV, which weakens any anomaly that comes from the Fermi surface.", "Wavevectors q are in the reciprocal axes of the conventional cell.", "The values leave out spin–orbit coupling."], "caution": "The crystal's structure or ground state is in some doubt; see the notes after the results.", "structure": {"cell": {"a": 12.597, "b": 5.904, "c": 5.866, "beta": 117.13}, "sites": [["Hg", "4c", 0.1197, 0, 0.8523], ["Ge", "4c", 0.1238, 0.5125, 0.3762], ["As", "2a", 0, 0.2838, 0], ["As", "4c", 0.2516, 0.2648, 0.7274], ["P", "2b", 0, 0.7226, 0.5]], "relaxed_in": "r²SCAN+rVV10", "starting_structure": "a calculated one from the Open Quantum Materials Database"}, "values": {"conductivity_W_per_m_K": 1.3, "conductivity_by_axis_W_per_m_K": {"a": 1.2, "b": 1.3, "c": 1.4}, "principal_conductivities_W_per_m_K": [1.2, 1.3, 1.4], "isotopically_pure_conductivity_W_per_m_K": 1.3, "conductivity_in_100_nm_grains_W_per_m_K": 0.87, "conductivity_by_axis_within_one_100_nm_grain_W_per_m_K": {"a": 0.84, "b": 0.89, "c": 0.9}, "frequency_below_which_heat_is_carried_in_100_nm_grains_cm-1": {"50%": 43, "90%": 117}, "percent_of_heat_by_the_lowest_three_branches_in_100_nm_grains": 34, "lattice_thermal_diffusivity_mm2_per_s": 0.8, "isochoric_heat_capacity_MJ_per_m3_K": 1.6, "heat_carriers": {"median_free_path_nm": 20, "median_speed_km_per_s": 1.8, "median_lifetime_ps": 13, "percent_of_heat_capacity_that_carries_half_the_heat": 0.55}, "frequency_below_which_heat_is_carried_cm-1": {"50%": 33, "90%": 108}, "percent_of_heat_by_frequency_cm-1": {"0 to 20": 37, "20 to 40": 23, "40 to 60": 15, "60 to 80": 3, "80 to 100": 7, "100 to 120": 7, "120 to 140": 2, "over 140": 4}, "percent_of_heat_by_branch": {"1": 26, "2": 18, "3": 8, "4": 9, "5": 11, "6": 4, "7 to 24": 24}, "modes_that_carry_the_most_heat": [{"branch": 1, "at": "q = (0, 0, 1/11)", "equivalent_wavevectors": 2, "frequency_cm-1": 11, "speed_km_per_s": 2.2, "lifetime_ps": 200, "percent_of_heat": 5.1}, {"branch": 1, "at": "q = (1/5, 0, −1/11)", "equivalent_wavevectors": 2, "frequency_cm-1": 10, "speed_km_per_s": 2.0, "lifetime_ps": 170, "percent_of_heat": 3.7}, {"branch": 2, "at": "q = (1/5, 0, 0)", "equivalent_wavevectors": 2, "frequency_cm-1": 15, "speed_km_per_s": 2.2, "lifetime_ps": 130, "percent_of_heat": 3.3}, {"branch": 1, "at": "q = (0, 1/11, 1/11)", "equivalent_wavevectors": 4, "frequency_cm-1": 14, "speed_km_per_s": 1.6, "lifetime_ps": 130, "percent_of_heat": 3.1}, {"branch": 1, "at": "q = (1/5, 1/11, −1/11)", "equivalent_wavevectors": 4, "frequency_cm-1": 14, "speed_km_per_s": 1.7, "lifetime_ps": 120, "percent_of_heat": 3.1}, {"branch": 2, "at": "q = (0, 1/11, 0)", "equivalent_wavevectors": 2, "frequency_cm-1": 13, "speed_km_per_s": 2.3, "lifetime_ps": 100, "percent_of_heat": 2.7}, {"branch": 1, "at": "q = (1/5, 0, 0)", "equivalent_wavevectors": 2, "frequency_cm-1": 12, "speed_km_per_s": 2.0, "lifetime_ps": 100, "percent_of_heat": 2.1}, {"branch": 1, "at": "q = (1/5, 1/11, 0)", "equivalent_wavevectors": 4, "frequency_cm-1": 12, "speed_km_per_s": 1.4, "lifetime_ps": 110, "percent_of_heat": 2.0}], "heat_capacity_weighted_anharmonic_linewidth_percent_of_frequency": 2.3, "cubic_forces_at_classical_thermal_displacements_percent_of_harmonic": 19, "four_phonon_percent_of_heat_carrying_phonons_scattering": 28, "tunnelling_percent_of_conductivity": 5}, "ground_state": {"method": "r²SCAN+rVV10", "program": "dft", "energy_above_hull_meV_per_atom": 44, "magnetic_order": "none"}, "notes_on_the_results": {"notes": ["The direction of the lowest principal value lies 3° from the normal to b and c.", "In r²SCAN+rVV10 the crystal has no gap, or one of under 0.1 eV. Heat that electrons carry, which is most of a good metal's, is left out, and so is their scattering of phonons. In our test, InAs, InSb and black phosphorus, whose calculated gaps are under 0.1 eV, came within 13% of their measured conductivities. Cu, TiC and θ-TaN came within 15% of the lattice's part in published calculations that have that scattering, but W was 4 times as high. Al was about 2 to 3.5 times as high as published even without it. TiN, HfN, TaC and NbC, which were checked for their high values, were 4 to 9 times as high as published lattice parts.", "The conductivity would be 50% higher without four-phonon scattering, and 1% lower in the relaxation-time approximation.", "Our own correction for the longest sound waves, which phono3py's mesh samples poorly, gives 15% of the conductivity.", "Tunnelling isn't calculated again for the mean values without four-phonon scattering, with one isotope of each element and in grains, but is held at 0.06 W/(m K).", "By the fitted force constants, the lowest optical mode at Γ is 26 cm⁻¹, with 79% of its kinetic energy on Hg and 14% on As; and the lowest mode of the waves that double the cell, at the zone-boundary point q = (1, 0, 0), is 20 cm⁻¹, with 84% of its kinetic energy on Hg and 16% on As (14% on As2). Under 40 cm⁻¹ the fit can be off by tens of cm⁻¹, and can hide a weak instability.", "A separate calculation of its harmonic spectrum, by frozen waves, found no imaginary mode at its own wavevectors.", "The remaining notes are on the crystal's structure and ground state.", "The ground state's bands, in r²SCAN+rVV10, touch or overlap only slightly, and that functional can close a real gap."]}, "run_times": {"this_property": ["Drawing of randomly displaced supercells: 2 s on 4 vCPUs (AMD EPYC).", "r²SCAN+rVV10 single point, 182 runs: from 13 s (24 atoms, 32 k-points) to 1.8 min (40 atoms, 4×4×4 k-mesh) on 16 vCPUs (AMD EPYC), summing to 94 min.", "phono3py and FourPhonon, phonon Boltzmann transport with three-phonon scattering and randomly sampled four-phonon processes, after a fit of force constants to given forces (8 atoms, 1,210 three-phonon q-points): 4.8 min on 16 vCPUs (Intel Xeon).", "Together these used 26 vCPU-hours."]}}